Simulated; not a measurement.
{"formula": "TlHg2UF6", "space_group": "Fm-3m", "property": "orbital make-up of the electronic states", "method": {"name": "r²SCAN+U (U = 1 eV on uranium), with Löwdin's projections of the states", "program": "dft", "known_error": "We haven't tested it with a U on an f shell, and without a U another choice of orbitals often changes a share by 10 to 60% of itself, and typically moves a centre by 0.1 eV, or by 0.3 for an early metal's d and 0.7 for a metal's p."}, "notes": ["The DFT code projects the states on free atoms' orbitals, made orthogonal by Löwdin's method, and our own script averages over energy, so counts and shares are approximate.", "A shell's centre is the mean energy of the middle 80% of its filled states, over all its element's atoms, and its marks are the means around their 10% and 90% points. Its count includes its share of the bonds, so a formally empty shell has one too.", "What a shell has below the lowest energy that is counted, as in the 2s bands of N, O and F, is left out, so its count can be short.", "Energies are from the valence-band top, and states are counted down to −12 eV, or −17 for Tl 6s and Hg 5d. A shell may have gaps between its marks, so its centre is a mean and needn't be a level. Weight in a distant band can pull a mark far out, and the centre too.", "The U lowers the filled states of the shell that it acts on and raises the empty ones, so these figures depend on its size.", "In reality the 5f states of U are much changed by spin–orbit coupling and by correlation, which are left out, so their figures are only a rough guide.", "The shares of the highest filled and the lowest empty state are means over any states that are degenerate with them. Those within 0.3 eV can differ, since a flatter band nearby can outweigh that state.", "The d shell of U is wide enough to take in part of the neighbours' states, so its weight in the filled states can be too high.", "These states are calculated without spin–orbit coupling, which would split Hg 5d and Tl 6p.", "The remaining notes are on the crystal's structure and ground state.", "The ground state's moments on uranium are the spins alone, without the orbital moments that spin–orbit coupling brings. The real moments on uranium, and their order, may be quite different, or they may vanish.", "In our tests on UO₂, CeO₂ and CeF₃, the gap in r²SCAN+U was about 1 to 3 eV too narrow (against the measured gaps in Chen and Kaltsoyannis, J. Phys. Chem. C 126, 11426, 2022; Lukens et al., Chemical Science, 2023; and Itoh et al., Journal of Luminescence, 2009).", "With spin–orbit coupling a gap in r²SCAN+U is usually too narrow, so it needn't be nearer the real one than the gap without.", "r²SCAN+U can choose the wrong magnetic order, or give one to a crystal that really has none."], "caution": "Some of these results are doubtful; see the notes after them.", "structure": {"cell": {"a": 9.83}, "sites": [["Tl", "4a", 0, 0, 0], ["Hg", "8c", 0.25, 0.25, 0.25], ["U", "4b", 0.5, 0.5, 0.5], ["F", "24e", 0.288, 0, 0]], "relaxed_in": "r²SCAN+U (U = 1 eV on uranium)", "starting_structure": "a calculated one from the Alexandria database"}, "values": {"filled_shells": {"Tl 6s": {"electrons_per_atom": 1.9, "centre_eV": -2.79, "lower_mark_eV": -5.7, "upper_mark_eV": -1.7}, "Tl 6p": {"electrons_per_atom": 0.4, "centre_eV": -3.22, "lower_mark_eV": -5.6, "upper_mark_eV": -0.3}, "Hg 5d": {"electrons_per_atom": 10.0, "centre_eV": -3.73, "lower_mark_eV": -4.0, "upper_mark_eV": -3.5}, "U 6d": {"electrons_per_atom": 1.4, "centre_eV": -5.04, "lower_mark_eV": -5.7, "upper_mark_eV": -4.3}, "U 5f": {"electrons_per_atom": 2.4, "centre_eV": -2.72, "lower_mark_eV": -4.6, "upper_mark_eV": -0.8}, "F 2p": {"electrons_per_atom": 5.4, "centre_eV": -4.23, "lower_mark_eV": -5.4, "upper_mark_eV": -3.3}}, "shares_within_0.3_eV_of_the_valence_band_top_percent": {"F 2p": 5, "Tl 6p": 2, "U 5f": 2, "U 6d": 1, "Tl 6s": 1, "the rest": 89}, "shares_within_0.3_eV_of_the_conduction_band_bottom_percent": {"U 5f": 88, "F 2p": 10, "Tl 6p": 1, "the rest": 2}, "shares_of_the_highest_filled_state_percent": {"U 5f": 11, "the rest": 89}, "shares_of_the_lowest_empty_state_percent": {"U 5f": 90, "F 2p": 6, "Tl 6p": 3, "the rest": 2}, "other_spins_edge_below_the_valence_band_top_eV": 0.07, "other_spins_edge_above_the_conduction_band_bottom_eV": 0.07, "top_and_bottom_have_opposite_spins": false}, "ground_state": {"method": "r²SCAN+U", "program": "dft", "energy_above_hull_meV_per_atom": 86, "magnetic_order": "ferromagnetic", "kind_of_order_is_decided_in_this_method": false}, "notes_on_the_results": {"notes": ["The rest of the states lies in shells that aren't named, such as most elements' outer s, or in no orbital, as between the atoms. At the valence-band top it is so large that the named shells are a poor description. Most metals' empty p shells aren't projected on, so their neighbours' counts and shares take in part of that weight.", "The remaining notes are on the crystal's structure and ground state.", "The magnetic order is undecided, since the lowest states are too close to rank with confidence.", "The gap depends on the order: in r²SCAN+U and on the same k-points, another state, with opposed spins and no net moment, has a gap that is 0.06 eV wider.", "The electrons with a U may settle in several states, and this is the lowest that a search found in this cell."]}, "run_times": {"this_property": ["r²SCAN+U single point with density of states (10 atoms, 5×5×5 k-mesh, 10×10×10 k-mesh for the density of states, spin-polarised): 25 s on 16 vCPUs (Intel Xeon)."]}}